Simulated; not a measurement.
{"formula": "RbAu(IO3)4", "space_group": "C2", "property": "Raman spectrum", "method": {"name": "harmonic modes at Γ, from force constants, Born charges and Raman tensors by perturbation theory in r²SCAN, with Placzek's formula for a powder's areas at 532 nm and 300 K, off resonance", "program": "The DFT code, with our own scripts for the modes, their symmetries and their areas", "known_error": "In our tests on 40 insulators, half of 110 measured Raman lines were met within 1.4%, and nine in ten within 7%; the line of largest area was the one that is measured strongest in 8 of 10 crystals (whose spectra we took from memory), and no efficiency was set against a measured one."}, "notes": ["Strongest means of largest area. Widths aren't calculated, and a narrow line may stand taller.", "Only a few kinds of bond are examined in naming a mode's motion, so it may also stretch others.", "Stability away from Γ wasn't calculated.", "The values leave out spin–orbit coupling.", "The remaining notes are on the crystal's structure and ground state.", "In our tests on compounds of Rh, Ir, Pd, Pt or Au with oxygen or a halogen, the gap in r²SCAN was typically 30 to 50% narrower than HSE06's, which may itself be too wide."], "caution": "Some of these results are doubtful; see the notes after them.", "structure": {"cell": {"a": 13.637, "b": 5.549, "c": 8.395, "beta": 108.8}, "sites": [["Rb", "2a", 0, 0.0008, 0], ["Au", "2b", 0, 0.1697, 0.5], ["I", "4c", 0.1544, 0.4753, 0.3453], ["I", "4c", 0.1782, 0.4261, 0.833], ["O", "4c", 0.0297, 0.5481, 0.1996], ["O", "4c", 0.1007, 0.1513, 0.7307], ["O", "4c", 0.1185, 0.1665, 0.409], ["O", "4c", 0.15, 0.6371, 0.5292], ["O", "4c", 0.199, 0.3009, 0.04], ["O", "4c", 0.2025, 0.8355, 0.1973]], "relaxed_in": "r²SCAN", "starting_structure": "a measured one from the Crystallography Open Database"}, "values": {"lines_allowed_by_symmetry": 51, "strongest_line_cm-1": 743, "strongest_line_percent_of_area": 16, "strongest_line_efficiency_1e-9_per_cm_per_sr": 820, "total_efficiency_1e-9_per_cm_per_sr": 5000, "lines": [{"frequency_cm-1": 60, "symmetry": "A", "area_percent_of_strongest": 8, "kinetic_energy_and_motion": "I 58%, O 25%, Rb 15%"}, {"frequency_cm-1": 60, "symmetry": "B", "area_percent_of_strongest": 26, "kinetic_energy_and_motion": "I 53%, O 40%"}, {"frequency_cm-1": 65, "symmetry": "B", "area_percent_of_strongest": 16, "kinetic_energy_and_motion": "Rb 52%, I 25%"}, {"frequency_cm-1": 74, "symmetry": "B", "area_percent_of_strongest": 16, "kinetic_energy_and_motion": "Rb 36%, O 30%, I 26%"}, {"frequency_cm-1": 80, "symmetry": "A", "area_percent_of_strongest": 5, "kinetic_energy_and_motion": "Rb 46%, I 34%"}, {"frequency_cm-1": 83, "symmetry": "A", "area_percent_of_strongest": "<1", "kinetic_energy_and_motion": "I 48%, O 30%, Rb 22%"}, {"frequency_cm-1": 88, "symmetry": "A", "area_percent_of_strongest": 2, "kinetic_energy_and_motion": "O 61%, I 25%"}, {"frequency_cm-1": 91, "symmetry": "B", "area_percent_of_strongest": 5, "kinetic_energy_and_motion": "I 35%, Rb 28%, O 27%"}, {"frequency_cm-1": 100, "symmetry": "B", "area_percent_of_strongest": 8, "kinetic_energy_and_motion": "Rb 53%, I 27%, O 20%"}, {"frequency_cm-1": 103, "symmetry": "A", "area_percent_of_strongest": 8, "kinetic_energy_and_motion": "I 69%, O 29%"}, {"frequency_cm-1": 112, "symmetry": "B", "area_percent_of_strongest": 13, "kinetic_energy_and_motion": "I 68%, O 27%"}, {"frequency_cm-1": 114, "symmetry": "A", "area_percent_of_strongest": 12, "kinetic_energy_and_motion": "I 47%, O 31%, Au 22%"}, {"frequency_cm-1": 120, "symmetry": "B", "area_percent_of_strongest": 1, "kinetic_energy_and_motion": "O 39%, I 31%, Au 29%"}, {"frequency_cm-1": 126, "symmetry": "A", "area_percent_of_strongest": 21, "kinetic_energy_and_motion": "I 58%, O 35%"}, {"frequency_cm-1": 127, "symmetry": "B", "area_percent_of_strongest": 7, "kinetic_energy_and_motion": "O 46%, I 45%"}, {"frequency_cm-1": 147, "symmetry": "B", "area_percent_of_strongest": 7, "kinetic_energy_and_motion": "Au 40%, O 30%, I 29%"}, {"frequency_cm-1": 162, "symmetry": "A", "area_percent_of_strongest": 17, "kinetic_energy_and_motion": "I 46%, O 29%, Au 24%"}, {"frequency_cm-1": 169, "symmetry": "A", "area_percent_of_strongest": 8, "kinetic_energy_and_motion": "O 92%"}, {"frequency_cm-1": 171, "symmetry": "B", "area_percent_of_strongest": 6, "kinetic_energy_and_motion": "O 84%"}, {"frequency_cm-1": 190, "symmetry": "A", "area_percent_of_strongest": 4, "kinetic_energy_and_motion": "O 82%, I 17%"}, {"frequency_cm-1": 208, "symmetry": "B", "area_percent_of_strongest": 4, "kinetic_energy_and_motion": "O 76%"}, {"frequency_cm-1": 211, "symmetry": "A", "area_percent_of_strongest": 16, "kinetic_energy_and_motion": "O 89%"}, {"frequency_cm-1": 218, "symmetry": "B", "area_percent_of_strongest": 7, "kinetic_energy_and_motion": "O 91%"}, {"frequency_cm-1": 230, "symmetry": "A", "area_percent_of_strongest": 5, "kinetic_energy_and_motion": "O 89%"}, {"frequency_cm-1": 267, "symmetry": "B", "area_percent_of_strongest": 6, "kinetic_energy_and_motion": "O 86%"}, {"frequency_cm-1": 278, "symmetry": "A", "area_percent_of_strongest": 24, "kinetic_energy_and_motion": "O 82%, I 18%"}, {"frequency_cm-1": 304, "symmetry": "B", "area_percent_of_strongest": 7, "kinetic_energy_and_motion": "O 79%, I 16%"}, {"frequency_cm-1": 314, "symmetry": "A", "area_percent_of_strongest": 8, "kinetic_energy_and_motion": "O 90%"}, {"frequency_cm-1": 321, "symmetry": "B", "area_percent_of_strongest": 4, "kinetic_energy_and_motion": "O 85%"}, {"frequency_cm-1": 327, "symmetry": "A", "area_percent_of_strongest": 7, "kinetic_energy_and_motion": "O 88%"}, {"frequency_cm-1": 335, "symmetry": "B", "area_percent_of_strongest": 6, "kinetic_energy_and_motion": "O 92%"}, {"frequency_cm-1": 337, "symmetry": "A", "area_percent_of_strongest": 6, "kinetic_energy_and_motion": "O 89%"}, {"frequency_cm-1": 347, "symmetry": "B", "area_percent_of_strongest": 4, "kinetic_energy_and_motion": "O 90%"}, {"frequency_cm-1": 359, "symmetry": "A", "area_percent_of_strongest": 2, "kinetic_energy_and_motion": "O 96%"}, {"frequency_cm-1": 363, "symmetry": "B", "area_percent_of_strongest": "<1", "kinetic_energy_and_motion": "O 92%"}, {"frequency_cm-1": 504, "symmetry": "A", "area_percent_of_strongest": 28, "kinetic_energy_and_motion": "O 92%"}, {"frequency_cm-1": 504, "symmetry": "B", "area_percent_of_strongest": 10, "kinetic_energy_and_motion": "O 82%"}, {"frequency_cm-1": 516, "symmetry": "B", "area_percent_of_strongest": 2, "kinetic_energy_and_motion": "O 88%"}, {"frequency_cm-1": 526, "symmetry": "A", "area_percent_of_strongest": 15, "kinetic_energy_and_motion": "O 97%"}, {"frequency_cm-1": 595, "symmetry": "B", "area_percent_of_strongest": 3, "kinetic_energy_and_motion": "O 92%; stretches I–O"}, {"frequency_cm-1": 641, "symmetry": "B", "area_percent_of_strongest": 3, "kinetic_energy_and_motion": "O 93%; stretches I–O"}, {"frequency_cm-1": 652, "symmetry": "A", "area_percent_of_strongest": 3, "kinetic_energy_and_motion": "O 95%; stretches I–O"}, {"frequency_cm-1": 721, "symmetry": "A", "area_percent_of_strongest": 18, "kinetic_energy_and_motion": "O 95%; stretches I–O"}, {"frequency_cm-1": 743, "symmetry": "A", "area_percent_of_strongest": 100, "kinetic_energy_and_motion": "O 89%; stretches I–O"}, {"frequency_cm-1": 747, "symmetry": "B", "area_percent_of_strongest": 6, "kinetic_energy_and_motion": "O 88%; stretches I–O"}, {"frequency_cm-1": 769, "symmetry": "A", "area_percent_of_strongest": 64, "kinetic_energy_and_motion": "O 89%; stretches I–O"}, {"frequency_cm-1": 776, "symmetry": "B", "area_percent_of_strongest": 12, "kinetic_energy_and_motion": "O 89%; stretches I–O"}, {"frequency_cm-1": 788, "symmetry": "A", "area_percent_of_strongest": 40, "kinetic_energy_and_motion": "O 89%; stretches I–O"}, {"frequency_cm-1": 810, "symmetry": "B", "area_percent_of_strongest": 3, "kinetic_energy_and_motion": "O 90%; stretches I–O"}, {"frequency_cm-1": 817, "symmetry": "B", "area_percent_of_strongest": 2, "kinetic_energy_and_motion": "O 90%; stretches I–O"}, {"frequency_cm-1": 822, "symmetry": "A", "area_percent_of_strongest": 5, "kinetic_energy_and_motion": "O 89%; stretches I–O"}], "optical_modes_by_where_symmetry_allows_them": {"Raman and infrared": "25A + 26B"}, "mean_electronic_permittivity": 3.93}, "ground_state": {"method": "r²SCAN", "program": "dft", "energy_above_hull_meV_per_atom": 0, "magnetic_order": "none"}, "notes_on_the_results": {"notes": ["In the vibration at 743 cm⁻¹, with the largest move of an atom taken as 0.1 Å, the first-order changes of length include −0.02 to +0.11 Å for I–O (1.79 to 1.91 Å long, and changing most at 1.81) and −0.02 to +0.01 Å for Rb–O (2.87 to 3.43 Å long, and changing most at 3.11).", "For the three strongest lines, the sites with at least 15% of the kinetic energy are: O5 (64%) and O4 (22%) in the A line at 743 cm⁻¹; O6 (39%) and O4 (38%) in the A line at 769 cm⁻¹; O6 (30%), O4 (26%) and O5 (19%) in the A line at 788 cm⁻¹. An element's sites are numbered in the structure's order.", "With a least direct gap of only 2.72 eV in r²SCAN, the Raman strengths are rough, and in our test a gap of 1.2 eV gave ZnO the wrong strongest line. They grow fast as a gap narrows, so any error in the gap shows in them, and a laser of 2.33 eV that is near the real gap, or above it, gives other strengths, by resonance.", "Polar modes are given at their transverse frequencies, with only the Raman area that is scattered within about 15 cm⁻¹ of those. Their longitudinal and oblique waves scatter at other frequencies, up to 830 cm⁻¹, and are left out of the lines, the total and the shares."]}, "run_times": {"this_property": ["r²SCAN DFPT Γ-point phonons, permittivity and Born charges with their ground state (18 atoms, 50 k-points, further k-points of its own for the field's response): 60 s on 16 vCPUs (AMD EPYC).", "r²SCAN DFPT Raman tensors and χ⁽²⁾ with their ground state (18 atoms, 48 k-points, further k-points of its own for the field's response): 1.8 min on 16 vCPUs (AMD EPYC).", "Together these used 45 vCPU-minutes."]}}